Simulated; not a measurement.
{"formula": "TiF3", "space_group": "Pm-3m", "property": "relaxed structure and ground state", "method": {"name": "PBE", "program": "dft", "in_general": "The crystal is relaxed with density functional theory in a plane-wave PAW code, using PBE, a GGA functional, with spin. DFT starts from a learned potential's guess (PET-MAD or PET-OMat) where that lies near the starting structure, and from the starting structure too where the guess goes far. A few collinear magnetic orders are tried wherever a moment survives, and the relaxation keeps the starting symmetry unless such an order lowers it. All this is at 0 K, for perfectly ordered crystals, without zero-point energy, spin–orbit coupling, a Hubbard U or long-range dispersion forces.", "caveats": ["The ground state's runs didn't search the filling of the open d or f shell, so a state of lower energy, perhaps with a gap, may have been missed."]}, "caution": "Some of these results are doubtful; see the notes after them.", "structure": {"cell": {"a": 3.946}, "sites": [["Ti", "1a", 0, 0, 0], ["F", "3d", 0.5, 0, 0]], "relaxed_in": "PBE", "starting_structure": "a measured one from the Crystallography Open Database", "before_relaxation": {"space_group": "R-3c", "cell": {"a": 5.434, "c": 13.642}, "sites": [["Ti", "6b", 0, 0, 0], ["F", "18e", 0.4397, 0, 0.25]]}}, "values": {"volume_Å3_per_atom": 15.36, "density_g_per_cm3": 2.83, "formation_energy_eV_per_atom": -3.343, "band_gap_eV": 0.0, "magnetic_order": "ferromagnetic", "net_spin_moment_μB_per_formula_unit": 1.0, "largest_atomic_spin_moment_μB": 0.72}, "measured": ["The calculation began from the structure of COD 1540115 (Hoppe and Becker, Zeitschrift für anorganische und allgemeine Chemie 568, 126, 1989)."], "notes_on_the_results": {"notes": ["Relaxed TiF₃: space group Pm-3m, 4 atoms in the primitive cell, 15.36 Å³ per atom, 2.83 g/cm³", "The crystal began in space group R-3c with 8 atoms in the primitive cell, and ended within 0.03 Å of this higher symmetry.", "Neighbours: Ti has 6 F at 1.97 Å [TiF₆ octahedron]. F has 2 Ti at 1.97 Å (180° apart). The shortest Ti–Ti distance is 3.95 Å.", "DFT ends in this structure both from the starting structure and from a learned potential's guess.", "Formation energy: −3.343 eV per atom, from hcp Ti (space group P6_3/mmc) and F₂ molecules.", "Magnetism: ferromagnetic, with a net moment of 1.00 μB per formula unit (μ₀M = 0.190 T). The pairs that F bridges at over 140° are Ti–F–Ti at 3.95 Å (180°). The moments within atomic spheres, whose radii are about 0.4 of each atom's shortest bond and so grow with it, are Ti 0.72 μB.", "This is the lowest state found from 11 collinear starts. On the structure relaxed from parallel spins, rougher runs with fewer k-points give the states these energies in meV per Ti, by the share of Ti–Ti pairs that are opposed: parallel, 0; 1/6 at 3.95 Å, +26; half at 3.95 Å, +34; 1/3 at 3.95 Å, +35. With each relaxed and with the full k-points, the best other state of short period lies 29 meV per Ti higher. An order that turns over less often, as with two layers up and two down, or unevenly, as with one spin in four, lies closer to parallel spins, at +18.6 meV per Ti with the full k-points, but isn't counted as the best other state. The list leaves out further states, from +70 up.", "The Ti ions lie on a symmetry axis with their d level partly filled. Uniform strains that split it led to no clearly lower state, but no run started from a Jahn–Teller distortion that alternates from ion to ion. So PBE could have missed a gap that needs such a distortion, or an order of the orbitals or charges.", "Band gap (PBE): none, so it is a metal. The density of states at the Fermi level, averaged over about 0.1 eV, is 0.55 per eV per atom. Its spin polarisation is 100%, in favour of the majority spin. It is a half-metal: the minority spin has a gap of 5.82 eV, with the Fermi level 5.37 eV above the gap's lower edge."]}, "run_times": {"this_calculation": ["PBE single point, 13 runs: from 3 s (8 atoms, 6×6×6 k-mesh, spin-polarised, light settings) to 9 s (16 atoms, 108 k-points, spin-polarised, light settings) on 4 vCPUs (AMD EPYC), summing to 62 s.", "PBE single point (32 atoms, 64 k-points, spin-polarised, light settings): 7 s on 16 vCPUs (AMD EPYC).", "PBE relaxation, 7 runs (spin-polarised): from 5 s (8 atoms, 7×7×7 k-mesh, 7 steps) to 28 s (32 atoms, 105 k-points, 7 steps) on 16 vCPUs, summing to 1.9 min.", "PBE relaxation, 2 runs (8 atoms, 6 steps): 6 s (7×7×7 k-mesh) and 7 s (5×5×5 k-mesh, spin-polarised) on 4 vCPUs (AMD EPYC).", "PBE single point, 3 runs (8 atoms, spin-polarised, light settings): from 11 s (196 k-points) to 27 s (98 k-points) on 4 vCPUs (AMD EPYC), summing to 64 s.", "PBE single point, 3 runs (8 atoms, spin-polarised, light settings): from 7 s (98 k-points) to 18 s (196 k-points) on 16 vCPUs (AMD EPYC), summing to 32 s.", "PBE single point with band energies, 2 runs (4 atoms, 3,456 k-points, spin-polarised): 5 s (bands at 4 k-points) and 6 s (bands at 140 k-points) on 4 vCPUs (AMD EPYC).", "Together these used 51 vCPU-minutes."]}}